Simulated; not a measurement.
{"formula": "La3Mo4O16F", "space_group": "P-1", "property": "point defect", "of": {"defect": "F on O's site", "site": ["O", "2i", 0.4505, 0.8272, 0.0001]}, "method": {"name": "r²SCAN supercell at one k-point, searched from several starting structures in PBEsol, corrected for its size, and set against HSE06's band edges", "program": "VASP 6.6.1, with our DFT code for the band edges and the permittivity, and pydefect 0.10.1 for the correction"}, "notes": ["Charges from +1 to −1 were calculated, in a supercell of 96 atoms whose images lie 9.4 Å apart. There, at one mean-value k-point, away from Γ, VASP relaxed 14 defect structures with PBEsol, and then, with r²SCAN, the best at each charge that the defect held. A relaxation stops, often at its first step in the second functional, once it is predicted to gain under 4 meV more in the first or 8 meV in the second, and that gain is counted. One that runs out of steps may have up to 50 meV left. The size correction (after Kumagai and Oba) uses a static permittivity of 11.8 to 14.1 by axis. Of three sites it is on the one that is lowest at a charge of +1, by 0.39 and 0.44 eV in PBEsol. Its other charges were started only there, and on another site its levels may differ. Of the 16 sites that O has, only three were calculated.", "The remaining notes are on the crystal's structure and ground state.", "In a wide-gap oxide of Ti, V, Nb, Ta, Mo or W, the gap in r²SCAN is typically 0 to 15% below the measured edge of absorption, by our tests."], "caution": "Some of these results are doubtful; see the notes after them.", "values": {"host_band_gap_eV": 5.09, "stable_charges": [1, 0, -1], "transition_levels": [{"charges": "+1/0", "above_valence_band_eV": 4.0, "below_conduction_band_eV": 1.09}, {"charges": "0/-1", "above_valence_band_eV": 4.65, "below_conduction_band_eV": 0.44}], "formation_energy_with_fermi_level_at_valence_band_top_eV": {"+1": -2.64, "0": 1.36, "-1": 6.01}, "formation_energy_with_fermi_level_in_mid_gap_eV": -0.1, "growth_for_these_energies": {"favours_the_defect": "most", "chemical_potentials_from_elements_at_0_K_eV": {"F": -3.58, "O": -2.16}, "in_equilibrium_with": ["the phases into which the crystal would decompose, in its place", "solid LaF₃ from the Materials Project", "solid La₂Mo₃O₁₂ from the Materials Project", "solid MoO₂ from the Materials Project"]}, "opposite_growth": {"chemical_potentials_from_elements_at_0_K_eV": {"F": -3.14, "O": -1.1}, "in_equilibrium_with": ["the phases into which the crystal would decompose, in its place", "O₂ gas at 1000 K and 1 bar", "solid LaF₃ from the Materials Project", "solid La₂Mo₃O₁₂ from the Materials Project", "solid La₆Mo₈O₃₃"], "adds_to_formation_energy_eV": 0.62}, "unpaired_electrons": {"+1": 0, "0": 1, "-1": 0}, "capture_of_a_carrier": {"charge_before": 0, "captures": "hole", "zero_phonon_line_eV": 4.0, "relaxation_energy_eV": 1.17, "mean_phonon_energy_meV": 79, "huang_rhys_factor": null, "classical_barrier_to_nonradiative_capture_eV": 1.72, "emission_peak_if_radiative_eV": 2.83, "emission_width_at_300_K_eV": 0.75}}, "structure": {"cell": {"a": 7.255, "b": 7.461, "c": 14.74, "alpha": 102.36, "beta": 101.33, "gamma": 100.24}, "sites": [["La", "2i", 0.1085, 0.1643, 0.2389], ["La", "2i", 0.2162, 0.7206, 0.3774], ["La", "2i", 0.2797, 0.6555, 0.1052], ["Mo", "2i", 0.1603, 0.4255, 0.8309], ["Mo", "2i", 0.2286, 0.2598, 0.4883], ["Mo", "2i", 0.3089, 0.0918, 0.015], ["Mo", "2i", 0.4003, 0.9246, 0.6715], ["O", "2i", 0.0291, 0.7859, 0.2139], ["O", "2i", 0.0697, 0.2275, 0.5616], ["O", "2i", 0.0915, 0.5448, 0.9321], ["O", "2i", 0.1249, 0.543, 0.7412], ["O", "2i", 0.1429, 0.9613, 0.9081], ["O", "2i", 0.164, 0.4168, 0.4186], ["O", "2i", 0.191, 0.9176, 0.7151], ["O", "2i", 0.2086, 0.0572, 0.3921], ["O", "2i", 0.24, 0.3051, 0.0436], ["O", "2i", 0.2631, 0.9957, 0.1141], ["O", "2i", 0.3346, 0.8928, 0.5466], ["O", "2i", 0.3951, 0.388, 0.8611], ["O", "2i", 0.4349, 0.8498, 0.2765], ["O", "2i", 0.4505, 0.8272, 0.0001], ["O", "2i", 0.4635, 0.3375, 0.5595], ["O", "2i", 0.4752, 0.2444, 0.3], ["F", "2i", 0.2317, 0.4854, 0.2309]], "relaxed_in": "r²SCAN", "starting_structure": "a calculated one from the Materials Project"}, "ground_state": {"method": "r²SCAN", "program": "our DFT code", "energy_above_hull_meV_per_atom": 8, "magnetic_order": "none"}, "notes_on_the_results": {"notes": ["Aligned by the mean electrostatic potential, HSE06's valence-band top lies 0.69 eV below r²SCAN's, and its conduction-band bottom 0.40 eV above r²SCAN's, whose gap is 4.00 eV with the supercell's settings. Unless it is said below, a deep level stays put while those edges move, so its depth changes by that edge's shift.", "At a charge of +1, it has 2 Mo at 2.01 to 2.57 Å and 1 La at 2.62 Å, where O had 2 Mo at 1.81 to 2.37 Å and 1 La at 2.57 Å. At a charge of 0, with one unpaired electron and 75% of the atoms' spin on one Mo, it has 1 Mo at 2.04 Å and 1 La at 2.55 Å, where O had 2 Mo at 1.81 to 2.37 Å and 1 La at 2.57 Å (of which 1 Mo is now 2.67 Å away), and lies 0.3 Å off the site. At a charge of −1, it has 2 Mo at 2.12 to 2.54 Å, 1 O at 2.54 Å and 1 La at 2.62 Å, where O had 2 Mo at 1.81 to 2.37 Å and 1 La at 2.57 Å, and lies 0.6 Å off the site, and one O atom has moved 0.8 Å off its site.", "These energies put the crystal 8 meV per atom above its competing phases of other formulas, which is within the functional's error, so it is taken as level with them, which narrows the chemical potentials' range or fixes them.", "At a charge of 0 the defect can capture a hole from the valence-band top, which frees 4.00 eV. The atoms then move, by 3.9 amu^½ Å in mass-weighted distance, and give 1.17 eV to phonons, so the emission peaks at 2.83 eV. Of that relaxation, 0.33 eV is the correction for the cell's size, mostly for the ions' polarisation beyond it. The motion and its forces are only those within the cell. By the forces that set off that motion, the phonons' mean energy is 79 meV, and so the Huang–Rhys factor is 15. That makes the band 0.71 eV wide at half its height in the cold, and 0.75 eV at 300 K. The two states' parabolas cross 1.7 eV up, which is the classical barrier to capture without light. Any error in HSE06's gap passes into these energies. Stiff modes rule the phonons' mean energy, and far softer ones the atoms' motion, so that Huang–Rhys factor can't be trusted. The hole is taken from its band's edge, though by this method it first traps itself in this crystal, by 1.06 eV, which would lower the zero-phonon line by as much. In our tests in GaN, this method's emission peaks were 0.15 to 0.9 eV too low.", "F₂ and O₂ are taken as no richer than at 1000 K and 1 bar, and all else is at 0 K. With the Fermi level less than 2.64 eV above the valence-band top its energy is below zero, so it would form until it had pushed the Fermi level back.", "By this method, the last electron at a charge of −1 is bound hardly more deeply, if at all, than one that traps itself in the perfect crystal, which gains 1.06 eV with its self-interaction avoided. So it may belong or pass to the host, and that charge may not be stable. Only the nearest neighbours are listed, so longer bonds may be left out. In such a compound of Mo, HSE06's gap may be too wide as well as too narrow, and the levels' depths err with it. The edges' error also passes into the formation energies of charged states, and of those with a shallow or localised carrier."], "on_the_method": {"known_error": "This sort of defect wasn't checked systematically, but donors' levels deeper than 0.1 eV were 0.4 eV from measured ones on average, and anion vacancies' 0.6 eV; formation energies were 0.5 eV off for Schottky and Frenkel pairs, nearly all in halides, and a like calculation of neutral oxygen vacancies was 0.8 eV off."}}, "run_times": {"this_property": ["Our DFT code, r²SCAN single point (48 atoms, 18 k-points): 17 s on 16 vCPUs (AMD EPYC).", "Our DFT code, HSE06 single point with band energies (48 atoms, 8 k-points, bands at 5 k-points): 8.1 min on 32 vCPUs (AMD EPYC).", "Our DFT code, r²SCAN single point with band energies (48 atoms, 32 k-points, bands at 4 k-points): 11 s on 16 vCPUs (AMD EPYC).", "Our DFT code, r²SCAN DFPT Γ-point phonons, permittivity and Born charges with their ground state (48 atoms, 18 k-points, further k-points of its own for the field's response): 5.0 min on 16 vCPUs (AMD EPYC).", "pydefect, finite-size charge corrections, 15 runs: 2 to 3 s each on 4 vCPUs (AMD EPYC), summing to 37 s.", "Its runs, timed or not, include those on the perfect crystal, and any on an element, but not those behind its hull of competing phases."]}}